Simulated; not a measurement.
{"formula": "NiTa2O6", "space_group": "P4_2/mnm", "property": "the electronic and static permittivities, Born charges and optical vibrations at Γ", "method": {"name": "the dielectric response, starting from the crystal as relaxed in r²SCAN", "program": "our DFT code", "run_in": "r²SCAN, with HSE06's ε∞", "by_quantity": ["birefringence: HSE06, on the structure from r²SCAN, of the electrons alone, at long wavelengths; in size", "electronic permittivity: HSE06, on the structure from r²SCAN", "refractive index: HSE06, on the structure from r²SCAN, of the electrons alone, at long wavelengths"], "in_general": "Perturbation theory gives the electronic permittivity and, except in most magnets, the Born charges. Where it can't take the ground state's functional, another stands in. Harmonic vibrations give the ions' part. Against measurements, r²SCAN's electronic permittivity was typically 5% off (HSE06's 2%), at worst 31% high or 66% low, and the top frequency 3%. Across 120 crystals, r²SCAN's static permittivity was typically 4% off below 20, and 21% above. Our DFT code gives the electrons' response and force constants. A repeat uses VASP. Our own scripts take slopes where runs give only forces or Berry phases, impose symmetry and sum rules, find the modes, and apply Gonze and Lee's formulas."}, "caution": "Some of these results are doubtful; see the notes after them.", "structure": {"cell": {"a": 4.728, "c": 9.085}, "sites": [["Ni", "2a", 0, 0, 0], ["Ta", "4e", 0, 0, 0.3312], ["O", "4f", 0.3092, 0.3092, 0], ["O", "8j", 0.2973, 0.2973, 0.3263]], "relaxed_in": "r²SCAN", "starting_structure": "a measured one from the Crystallography Open Database"}, "values": {"electronic_permittivity": "4.83 (in HSE06, on the structure from r²SCAN)", "static_permittivity": 29.5, "refractive_index": "2.197 (in HSE06, on the structure from r²SCAN)", "birefringence": "0.101 (in HSE06, on the structure from r²SCAN)", "lowest_optical_vibration_at_Γ_in_cm⁻¹": "29 (in r²SCAN)", "highest_vibration_at_Γ_without_the_longitudinal_shift_in_cm⁻¹": "881 (in r²SCAN)", "highest_vibration_at_Γ_with_the_longitudinal_shift_in_cm⁻¹": 881}, "notes_on_the_results": {"notes": ["Our DFT code calculated the vibrations at Γ and the Born charges in r²SCAN, from the forces and the Berry phases with atoms moved, for the relaxed crystal, in its magnetic order and averaged over that order's domains. Perturbation theory here doesn't take that functional with spin, so the electronic permittivity is HSE06's, on the same structure. The field's k-mesh was a little too coarse. So the response is corrected by half of the change that PBEsol+U shows from that mesh to a converged one, since HSE06's electronic permittivity changed by about that share in our tests. Uncorrected, its mean is 4.78. In our tests HSE06's electronic permittivity was 5% below the measured one in MnO, and 7 to 25% below PBEsol+U's in four oxides.", "Electronic permittivity ε∞, with the ions held: 4.68 in the plane of a and b and 5.12 along c, with a mean of 4.83. Well below the gap and above the vibrations, the mean gives a refractive index of 2.197, and the birefringence is 0.101, with the higher index for a field along c.", "Born charges in e, as means over directions: Ni +2.18 (principal values +1.77, +2.31 and +2.45), Ta +7.37 (principal values +6.14, +7.91 and +8.07), O1 −2.68 (principal values −3.98, −2.85 and −1.20), O2 −2.89 (principal values −5.19, −2.23 and −1.25).", "Static permittivity, with the ions free and the cell held: 27.2 in the plane of a and b and 34.1 along c, with a mean of 29.5. Of the 24.7 that the ions add to the mean, 7.90 comes from the vibration at 280 cm⁻¹ (kinetic energy 71% O and 23% Ni), 4.43 from that at 249 cm⁻¹ (56% O, 32% Ni and 12% Ta) and 4.36 from that at 238 cm⁻¹ (44% Ni, 36% Ta and 20% O). The lowest vibration that adds 0.1 or more is at 194 cm⁻¹ (60% Ni, 25% Ta and 15% O), and adds 3.20. The polar vibrations' mean frequency, weighted by what each adds and taken over inverse squares, is 256 cm⁻¹.", "Optical vibrations at Γ, without the longitudinal shift, run from 29 to 881 cm⁻¹, and number 51. The lowest one's kinetic energy is 99% Ta, and the highest one's 99% O. With the field that a long polar wave brings, the polar vibrations reach 871 cm⁻¹ at most, so the highest frequency is still the 881 of one that isn't polar.", "For comparison, the crystal was relaxed again and calculated wholly in PBEsol, with a U of 6.2 eV on Ni. Its volume there is 0.2% larger. That gives a mean electronic permittivity of 5.66 and a static one of 30.6, with the lowest vibration at 32 cm⁻¹."], "on_the_method": {"caveats": ["Our DFT code calculated the vibrations at Γ and the Born charges in r²SCAN, from the forces and the Berry phases with atoms moved, for the relaxed crystal, in its magnetic order and averaged over that order's domains. Perturbation theory here doesn't take that functional with spin, so the electronic permittivity is HSE06's, on the same structure. The field's k-mesh was a little too coarse. So the response is corrected by half of the change that PBEsol+U shows from that mesh to a converged one, since HSE06's electronic permittivity changed by about that share in our tests. Uncorrected, its mean is 4.78. In our tests HSE06's electronic permittivity was 5% below the measured one in MnO, and 7 to 25% below PBEsol+U's in four oxides."]}}, "run_times": {"this_calculation": ["Our DFT code, r²SCAN finite-difference Γ-point phonons with their ground state (36 atoms, 32 k-points, spin-polarised): 38 min on 16 vCPUs (AMD EPYC).", "Our DFT code, r²SCAN single point with Berry-phase polarisation, 31 runs (36 atoms, 72 k-points, spin-polarised): 2.7 to 7.4 min each on 16 vCPUs, summing to 2.2 h.", "Our DFT code, HSE06 single point (36 atoms, 12 k-points, spin-polarised): 6.5 min on 16 vCPUs (Intel Xeon).", "Our DFT code, HSE06 DFPT permittivity and Born charges with their ground state (36 atoms, 12 k-points, spin-polarised): 35 min on 32 vCPUs (AMD EPYC).", "Our DFT code, PBEsol+U single point (36 atoms, 24 k-points, spin-polarised): 53 s on 4 vCPUs (AMD EPYC).", "Our DFT code, PBEsol+U single point, 2 runs (36 atoms, 90 k-points, spin-polarised): 29 to 36 s each on 16 vCPUs (AMD EPYC).", "Our DFT code, PBEsol+U single point with band energies, 4 runs (36 atoms, 90 k-points, spin-polarised): from 34 s (bands at 15 k-points) to 93 s (bands at 55 k-points) on 16 vCPUs (AMD EPYC), summing to 3.9 min.", "Our DFT code, PBEsol+U DFPT permittivity and Born charges with their ground state, 2 runs (36 atoms, spin-polarised): 1.9 min (12 k-points) and 5.0 min (24 k-points, 96-point k-mesh for the field's response in a reduced basis) on 16 vCPUs (AMD EPYC).", "Our DFT code, PBEsol+U relaxation (36 atoms, 24 k-points, spin-polarised, 6 steps): 37 s on 16 vCPUs (AMD EPYC).", "Our DFT code, PBEsol+U DFPT Γ-point phonons, permittivity and Born charges with their ground state (36 atoms, 24 k-points, 96-point k-mesh for the field's response in a reduced basis, spin-polarised): 87 min on 16 vCPUs (Intel Xeon).", "Together these used 93 vCPU-hours."]}}